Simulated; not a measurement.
{"series": "A molecule breaks one of its bonds on a bare surface (the surface: a free monolayer of MoS₂, with one top S in 16 missing)", "what_changes": "the etchant", "about": "These values are gathered from the members' own records, and the series may have further members that aren't given here. A pair of members is compared in the methods that have both. The methods disagree on it if two put it in opposite orders, each by more than any stated margin, and it's otherwise too close to tell if one is within that margin. Signs are counted likewise. A percentage is null where the mean size is within the margin. Agreement between methods doesn't show that they're right.", "quantities": [{"quantity": "the barrier from the lowest earlier minimum on the surface to the saddle, in eV", "methods_and_checks": ["Plane-wave PAW DFT on slabs in the DFT code, with no zero-point terms. A learned potential proposed the structures, r²SCAN+rVV10 converged them, and any other method is a single point on those. This sort of step hasn't been checked against measurements. Where 17 saddles from the same search were set against experiments, mostly for small molecules on silicon and metals, r²SCAN+rVV10's energy from the gas was off by 0.38 eV on average (70% of their mean size), and too low in 16. RPBE has no dispersion term, so can put a state that dispersion binds, as it does a large adsorbed molecule, far too high. The methods' agreement is therefore also counted without it."], "members": [{"member": "CCl₄", "note": "Its own record lists a doubt.", "r²SCAN+rVV10": 0.41, "HSE06-D3(BJ)": 0.48, "rev-vdW-DF2": 0.31, "RPBE": 0.71}, {"member": "CHF₃", "r²SCAN+rVV10": 1.54, "HSE06-D3(BJ)": 1.89, "rev-vdW-DF2": 1.47, "RPBE": 2.0}, {"member": "O₃", "note": "A path with no barrier was found."}], "agreement": {"margin": 0.03, "all methods but RPBE": {"on_each_member's_sign": {"agree": 2, "disagree": 0}, "on_each_pair's_order": {"agree": 1, "disagree": 0}}, "all methods": {"on_each_member's_sign": {"agree": 2, "disagree": 0}, "on_each_pair's_order": {"agree": 1, "disagree": 0}}, "HSE06-D3(BJ) against r²SCAN+rVV10": {"on_each_member's_sign": {"agree": 2, "disagree": 0}, "on_each_pair's_order": {"agree": 1, "disagree": 0}, "mean_difference": 0.21, "mean_absolute_difference_as_percent_of_the_mean_size": 21.5, "mean_absolute_difference_in_changes_between_members_as_percent_of_their_mean_size": 24.8}, "rev-vdW-DF2 against r²SCAN+rVV10": {"on_each_member's_sign": {"agree": 2, "disagree": 0}, "on_each_pair's_order": {"agree": 1, "disagree": 0}, "mean_difference": -0.085, "mean_absolute_difference_as_percent_of_the_mean_size": 8.7, "mean_absolute_difference_in_changes_between_members_as_percent_of_their_mean_size": 2.7}, "RPBE against r²SCAN+rVV10": {"on_each_member's_sign": {"agree": 2, "disagree": 0}, "on_each_pair's_order": {"agree": 1, "disagree": 0}, "mean_difference": 0.38, "mean_absolute_difference_as_percent_of_the_mean_size": 39.0, "mean_absolute_difference_in_changes_between_members_as_percent_of_their_mean_size": 14.2}}}, {"quantity": "the largest rise on the whole way from the reactants to the products, any desorption included, in eV", "methods_and_checks": ["Plane-wave PAW DFT on slabs in the DFT code, with no zero-point terms. A learned potential proposed the structures, r²SCAN+rVV10 converged them, and any other method is a single point on those. This sort of step hasn't been checked against measurements. Where 17 saddles from the same search were set against experiments, mostly for small molecules on silicon and metals, r²SCAN+rVV10's energy from the gas was off by 0.38 eV on average (70% of their mean size), and too low in 16. RPBE has no dispersion term, so can put a state that dispersion binds, as it does a large adsorbed molecule, far too high. The methods' agreement is therefore also counted without it."], "members": [{"member": "CCl₄", "note": "Its own record lists a doubt.", "r²SCAN+rVV10": 0.41, "HSE06-D3(BJ)": 0.48, "rev-vdW-DF2": 0.31, "RPBE": 0.98}, {"member": "CHF₃", "r²SCAN+rVV10": 1.54, "HSE06-D3(BJ)": 1.89, "rev-vdW-DF2": 1.47, "RPBE": 2.12}, {"member": "O₃", "note": "No saddle was found. Its own record lists a doubt.", "r²SCAN+rVV10": 0.0}], "agreement": {"margin": 0.03, "all methods but RPBE": {"on_each_member's_sign": {"agree": 2, "disagree": 0}, "on_each_pair's_order": {"agree": 1, "disagree": 0}}, "all methods": {"on_each_member's_sign": {"agree": 2, "disagree": 0}, "on_each_pair's_order": {"agree": 1, "disagree": 0}}, "HSE06-D3(BJ) against r²SCAN+rVV10": {"on_each_member's_sign": {"agree": 2, "disagree": 0}, "on_each_pair's_order": {"agree": 1, "disagree": 0}, "mean_difference": 0.21, "mean_absolute_difference_as_percent_of_the_mean_size": 21.5, "mean_absolute_difference_in_changes_between_members_as_percent_of_their_mean_size": 24.8}, "rev-vdW-DF2 against r²SCAN+rVV10": {"on_each_member's_sign": {"agree": 2, "disagree": 0}, "on_each_pair's_order": {"agree": 1, "disagree": 0}, "mean_difference": -0.085, "mean_absolute_difference_as_percent_of_the_mean_size": 8.7, "mean_absolute_difference_in_changes_between_members_as_percent_of_their_mean_size": 2.7}, "RPBE against r²SCAN+rVV10": {"on_each_member's_sign": {"agree": 2, "disagree": 0}, "on_each_pair's_order": {"agree": 1, "disagree": 0}, "mean_difference": 0.575, "mean_absolute_difference_as_percent_of_the_mean_size": 59.0, "mean_absolute_difference_in_changes_between_members_as_percent_of_their_mean_size": 0.9}}}, {"quantity": "the saddle's energy from the gas, in eV", "methods_and_checks": ["Plane-wave PAW DFT on slabs in the DFT code, with no zero-point terms. A learned potential proposed the structures, r²SCAN+rVV10 converged them, and any other method is a single point on those. This sort of step hasn't been checked against measurements. Where 17 saddles from the same search were set against experiments, mostly for small molecules on silicon and metals, r²SCAN+rVV10's energy from the gas was off by 0.38 eV on average (70% of their mean size), and too low in 16. RPBE has no dispersion term, so can put a state that dispersion binds, as it does a large adsorbed molecule, far too high. The methods' agreement is therefore also counted without it."], "members": [{"member": "CCl₄", "note": "Its own record lists a doubt.", "r²SCAN+rVV10": 0.0, "HSE06-D3(BJ)": -0.1, "rev-vdW-DF2": -0.07, "RPBE": 0.98}, {"member": "CHF₃", "r²SCAN+rVV10": 1.3, "HSE06-D3(BJ)": 1.66, "rev-vdW-DF2": 1.28, "RPBE": 2.12}, {"member": "O₃", "note": "A path with no barrier was found."}], "agreement": {"margin": 0.03, "all methods but RPBE": {"on_each_member's_sign": {"agree": 1, "disagree": 0, "too_close_to_tell": 1}, "on_each_pair's_order": {"agree": 1, "disagree": 0}}, "all methods": {"on_each_member's_sign": {"agree": 1, "disagree": 1}, "on_each_pair's_order": {"agree": 1, "disagree": 0}}, "HSE06-D3(BJ) against r²SCAN+rVV10": {"on_each_member's_sign": {"agree": 1, "disagree": 0, "too_close_to_tell": 1}, "on_each_pair's_order": {"agree": 1, "disagree": 0}, "mean_difference": 0.13, "mean_absolute_difference_as_percent_of_the_mean_size": 35.4, "mean_absolute_difference_in_changes_between_members_as_percent_of_their_mean_size": 35.4}, "rev-vdW-DF2 against r²SCAN+rVV10": {"on_each_member's_sign": {"agree": 1, "disagree": 0, "too_close_to_tell": 1}, "on_each_pair's_order": {"agree": 1, "disagree": 0}, "mean_difference": -0.045, "mean_absolute_difference_as_percent_of_the_mean_size": 6.9, "mean_absolute_difference_in_changes_between_members_as_percent_of_their_mean_size": 3.8}, "RPBE against r²SCAN+rVV10": {"on_each_member's_sign": {"agree": 1, "disagree": 0, "too_close_to_tell": 1}, "on_each_pair's_order": {"agree": 1, "disagree": 0}, "mean_difference": 0.9, "mean_absolute_difference_as_percent_of_the_mean_size": 138.5, "mean_absolute_difference_in_changes_between_members_as_percent_of_their_mean_size": 12.3}}}, {"quantity": "the adsorption energy, in eV", "methods_and_checks": ["Plane-wave PAW DFT on slabs in the DFT code, with no zero-point terms. A learned potential proposed the structures, r²SCAN+rVV10 converged them, and any other method is a single point on those. This sort of step hasn't been checked against measurements. Where 17 saddles from the same search were set against experiments, mostly for small molecules on silicon and metals, r²SCAN+rVV10's energy from the gas was off by 0.38 eV on average (70% of their mean size), and too low in 16. RPBE has no dispersion term, so can put a state that dispersion binds, as it does a large adsorbed molecule, far too high. The methods' agreement is therefore also counted without it."], "members": [{"member": "CCl₄", "note": "Its own record lists a doubt.", "r²SCAN+rVV10": -0.4, "HSE06-D3(BJ)": -0.58, "rev-vdW-DF2": -0.38, "RPBE": 0.27}, {"member": "CHF₃", "r²SCAN+rVV10": -0.23, "HSE06-D3(BJ)": -0.23, "rev-vdW-DF2": -0.19, "RPBE": 0.12}], "agreement": {"margin": 0.03, "all methods but RPBE": {"on_each_member's_sign": {"agree": 2, "disagree": 0}, "on_each_pair's_order": {"agree": 1, "disagree": 0}}, "all methods": {"on_each_member's_sign": {"agree": 0, "disagree": 2}, "on_each_pair's_order": {"agree": 0, "disagree": 1}}, "HSE06-D3(BJ) against r²SCAN+rVV10": {"on_each_member's_sign": {"agree": 2, "disagree": 0}, "on_each_pair's_order": {"agree": 1, "disagree": 0}, "mean_difference": -0.09, "mean_absolute_difference_as_percent_of_the_mean_size": 28.6, "mean_absolute_difference_in_changes_between_members_as_percent_of_their_mean_size": 105.9}, "rev-vdW-DF2 against r²SCAN+rVV10": {"on_each_member's_sign": {"agree": 2, "disagree": 0}, "on_each_pair's_order": {"agree": 1, "disagree": 0}, "mean_difference": 0.03, "mean_absolute_difference_as_percent_of_the_mean_size": 9.5, "mean_absolute_difference_in_changes_between_members_as_percent_of_their_mean_size": 11.8}, "RPBE against r²SCAN+rVV10": {"on_each_member's_sign": {"agree": 0, "disagree": 2}, "on_each_pair's_order": {"agree": 0, "disagree": 1}, "mean_difference": 0.51, "mean_absolute_difference_as_percent_of_the_mean_size": 161.9, "mean_absolute_difference_in_changes_between_members_as_percent_of_their_mean_size": 188.2}}}, {"quantity": "the reaction energy, in eV", "methods_and_checks": ["Plane-wave PAW DFT on slabs in the DFT code, with no zero-point terms. A learned potential proposed the structures, r²SCAN+rVV10 converged them, and any other method is a single point on those. This sort of step hasn't been checked against measurements. Where 17 saddles from the same search were set against experiments, mostly for small molecules on silicon and metals, r²SCAN+rVV10's energy from the gas was off by 0.38 eV on average (70% of their mean size), and too low in 16. RPBE has no dispersion term, so can put a state that dispersion binds, as it does a large adsorbed molecule, far too high. The methods' agreement is therefore also counted without it. A member's note names its product. In a plain one just one of the gas's bonds has parted, no halogen has taken the site of one of the surface's anions, and no two of those have bonded. A product that has reacted further can lie far lower, and so doesn't compare with plain ones."], "members": [{"member": "CCl₄", "note": "Its own record lists a doubt. Its path ends as CCl₃ (near the surface, with no covalent bond to it) + Cl (on 3 Mo).", "r²SCAN+rVV10": -0.84, "HSE06-D3(BJ)": -1.22, "rev-vdW-DF2": -0.52, "RPBE": 0.59}, {"member": "CHF₃", "note": "Its path ends as CHF₂ (on 1 S) + F (on 2 Mo). It's to the lowest product found, which is at another bond or site than the path. The path's own is +0.91 eV in r²SCAN+rVV10. The lowest product found with no other bond of the gas parted is another form of CHF₂ (on 1 S) + F (on 2 Mo).", "r²SCAN+rVV10": 0.71, "HSE06-D3(BJ)": 0.83, "rev-vdW-DF2": 0.82, "RPBE": 1.72}, {"member": "O₃", "note": "Its own record lists a doubt. Its path ends as O (on 3 Mo) + O₂ (near the surface, with no covalent bond to it).", "r²SCAN+rVV10": -6.29, "HSE06-D3(BJ)": -6.18, "rev-vdW-DF2": -5.66, "RPBE": -4.94, "ωB97M-V": -6.53}], "agreement": {"margin": 0.03, "all methods but RPBE": {"on_each_member's_sign": {"agree": 3, "disagree": 0}, "on_each_pair's_order": {"agree": 3, "disagree": 0}}, "all methods": {"on_each_member's_sign": {"agree": 2, "disagree": 1}, "on_each_pair's_order": {"agree": 3, "disagree": 0}}, "HSE06-D3(BJ) against r²SCAN+rVV10": {"on_each_member's_sign": {"agree": 3, "disagree": 0}, "on_each_pair's_order": {"agree": 3, "disagree": 0}, "mean_difference": -0.05, "mean_absolute_difference_as_percent_of_the_mean_size": 7.8, "mean_absolute_difference_in_changes_between_members_as_percent_of_their_mean_size": 7.1}, "rev-vdW-DF2 against r²SCAN+rVV10": {"on_each_member's_sign": {"agree": 3, "disagree": 0}, "on_each_pair's_order": {"agree": 3, "disagree": 0}, "mean_difference": 0.353, "mean_absolute_difference_as_percent_of_the_mean_size": 13.5, "mean_absolute_difference_in_changes_between_members_as_percent_of_their_mean_size": 7.4}, "RPBE against r²SCAN+rVV10": {"on_each_member's_sign": {"agree": 2, "disagree": 1}, "on_each_pair's_order": {"agree": 3, "disagree": 0}, "mean_difference": 1.26, "mean_absolute_difference_as_percent_of_the_mean_size": 48.3, "mean_absolute_difference_in_changes_between_members_as_percent_of_their_mean_size": 6.0}}}]}